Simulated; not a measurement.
{"formula": "YCoBN", "space_group": "P4/nmm", "property": "electric field gradients and quadrupole couplings", "method": {"name": "r²SCAN", "program": "dft", "known_error": "In our tests on 74 crystals, 83 quadrupole couplings of various elements lay typically 10% from the measured ones, and within 25% four times in five, though small ones can be far off."}, "notes": ["The gradients are for atoms at rest. Vzz is the tensor's principal value of largest size. A coupling is the size of eQVzz/h, for the isotope's tabulated quadrupole moment Q (Stone, IAEA, INDC(NDS)-0833, 2021)."], "caution": "Some of these results are doubtful; see the notes after them.", "values": {"sites": {"Y": {"Vzz_1e21_V_per_m2": -2.83, "asymmetry": 0.0}, "Co": {"Vzz_1e21_V_per_m2": 4.24, "asymmetry": 0.0, "isotope": "59Co", "quadrupole_coupling_size_MHz": 43.0, "highest_NQR_line_MHz": 9.22}, "B": {"Vzz_1e21_V_per_m2": -0.68, "asymmetry": 0.0, "Vzz_axis": "along c (towards a neighbouring N)", "isotope": "11B", "quadrupole_coupling_size_MHz": 0.667, "highest_NQR_line_MHz": 0.333}, "N": {"Vzz_1e21_V_per_m2": 0.7, "asymmetry": 0.0, "isotope": "14N", "quadrupole_coupling_size_MHz": 0.348, "highest_NQR_line_MHz": 0.261}}}, "structure": {"origin_choice": 2, "cell": {"a": 3.465, "c": 7.458}, "sites": [["Y", "2c", 0.25, 0.25, 0.3314], ["Co", "2a", 0.75, 0.25, 0], ["B", "2c", 0.25, 0.25, 0.8519], ["N", "2c", 0.25, 0.25, 0.6482]], "relaxed_in": "r²SCAN", "starting_structure": "a calculated one, made by putting other elements into a structure from the Materials Project or the Crystallography Open Database and relaxing it with the learned potential PET-OMat"}, "ground_state": {"method": "r²SCAN", "program": "dft", "energy_above_hull_meV_per_atom": 0, "magnetic_order": "none"}, "notes_on_the_results": {"notes": ["By Löwdin's projections, B's p orbital along the axis of Vzz holds 0.86 electrons, and the two across it 0.89 each on average. These counts move charge from anions to cations, so they compare only between sites with like neighbours, and to about 0.03 electron. In our tests an imbalance of under 0.2 electron followed the gradient poorly.", "At Y, Co and N, a coarser mesh of k-points may change the gradient by up to a quarter, or by 0.04 × 10²¹ V/m² where it is small."]}, "run_times": {"this_property": ["r²SCAN single point with electric field gradients (8 atoms, 4,536 k-points): 9 s on 16 vCPUs (AMD EPYC).", "r²SCAN single point with electric field gradients (8 atoms, 1,944 k-points): 22 s on 4 vCPUs (AMD EPYC).", "r²SCAN single point (8 atoms, 968 k-points): 14 s on 4 vCPUs (AMD EPYC).", "Together these used 4.8 vCPU-minutes."]}}